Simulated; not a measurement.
{"formula": "C12H28Cs2MgN12O22", "space_group": "P-1", "property": "effective masses", "method": {"name": "r²SCAN+rVV10 without spin–orbit coupling or phonons, as the bare bands' conductivity masses, averaged over each edge's carriers at 300 K", "program": "The DFT code and BoltzTraP2 26.3.1"}, "notes": ["A carrier's mass is the harmonic mean over directions.", "The distance to the next band is the least at one k-point, among the states within 0.1 eV of the edge.", "A density-of-states mass gives the effective density of states at 300 K, and can lie under the conductivity mass where a band isn't parabolic.", "Values are capped at 50 mₑ. A heavier mass is only rough, and the interpolation's noise can make it far too light.", "Coordinates of k are in the reciprocal axes of the conventional cell.", "The remaining notes are on the crystal's structure and ground state.", "The gap in r²SCAN+rVV10 is typically 20 to 30% too narrow, by our tests."], "caution": "Some of these results are doubtful; see the notes after them.", "structure": {"cell": {"a": 6.524, "b": 11.537, "c": 11.722, "alpha": 113.57, "beta": 102.69, "gamma": 103.17}, "sites": [["Cs", "2i", 0.1657, 0.9484, 0.3321], ["Mg", "1a", 0, 0, 0], ["C", "2i", 0.236, 0.4773, 0.8578], ["C", "2i", 0.2393, 0.4775, 0.4511], ["C", "2i", 0.2448, 0.4776, 0.2545], ["C", "2i", 0.3319, 0.6909, 0.4474], ["C", "2i", 0.338, 0.6878, 0.8488], ["C", "2i", 0.3533, 0.6941, 0.052], ["O", "2i", 0.0155, 0.1291, 0.1882], ["O", "2i", 0.141, 0.1603, 0.971], ["O", "2i", 0.1593, 0.1933, 0.5518], ["O", "2i", 0.1813, 0.3538, 0.8069], ["O", "2i", 0.2176, 0.4199, 0.1332], ["O", "2i", 0.2109, 0.4204, 0.5198], ["O", "2i", 0.2728, 0.9846, 0.714], ["O", "2i", 0.3139, 0.0023, 0.0831], ["O", "2i", 0.3646, 0.7438, 0.7792], ["O", "2i", 0.3928, 0.7565, 0.1738], ["O", "2i", 0.3754, 0.8139, 0.5002], ["N", "2i", 0.2112, 0.4089, 0.3217], ["N", "2i", 0.2601, 0.548, 0.7888], ["N", "2i", 0.2771, 0.555, 0.9895], ["N", "2i", 0.301, 0.6167, 0.5118], ["N", "2i", 0.3084, 0.6167, 0.3177], ["N", "2i", 0.3867, 0.7595, 0.9809], ["H", "2i", 0.0846, 0.2291, 0.237], ["H", "2i", 0.1058, 0.8976, 0.7811], ["H", "2i", 0.1603, 0.2542, 0.5136], ["H", "2i", 0.1566, 0.2527, 0.033], ["H", "2i", 0.1902, 0.2528, 0.6451], ["H", "2i", 0.2375, 0.497, 0.689], ["H", "2i", 0.2921, 0.1678, 0.9688], ["H", "2i", 0.2559, 0.5053, 0.0451], ["H", "2i", 0.2982, 0.921, 0.6386], ["H", "2i", 0.3206, 0.6661, 0.6111], ["H", "2i", 0.3396, 0.6683, 0.2652], ["H", "2i", 0.3618, 0.9241, 0.048], ["H", "2i", 0.3962, 0.0704, 0.7525], ["H", "2i", 0.4471, 0.0847, 0.1348]], "relaxed_in": "r²SCAN+rVV10", "starting_structure": "a measured one from the Crystallography Open Database"}, "values": {"electron_mass_mₑ": 3.6, "electron_masses_by_direction_mₑ": {"along c": 1.5, "at 13° from a": 6.9, "normal to the ac plane": "over 50"}, "electron_density_of_states_mass_mₑ": 4.5, "effective_density_of_conduction_states_at_300_K_per_cm3": 2.4e+20, "conduction_bottom_at": "zone-boundary point k = (0.5, 0, 0)", "distance_to_the_next_conduction_band_eV": 0.12, "hole_mass_mₑ": 21, "hole_masses_by_direction_mₑ": {"along a": 7.7, "at 11° from [111]": "over 50", "at 10° from [01−1]": "over 50"}, "hole_density_of_states_mass_mₑ": 9.7, "effective_density_of_valence_states_at_300_K_per_cm3": 7.5e+20, "valence_top_at": "zone-boundary point k = (−0.5, 0.5, 0.5)", "distance_to_the_next_valence_band_eV": 0.01}, "ground_state": {"method": "r²SCAN+rVV10", "program": "dft", "energy_above_hull_meV_per_atom": 19, "magnetic_order": "none"}, "notes_on_the_results": {"notes": ["Electrons, whose edge lies at the zone-boundary point k = (0.5, 0, 0): 1.48 mₑ along c, 6.94 at 13° from a and 100 normal to the ac plane, with a harmonic mean of 3.62. Their density-of-states mass, with all bands and valleys, is 4.49 mₑ. At the edge's own wavevector, the next band lies 0.17 eV higher. Among the states within 0.1 eV of the edge, that vertical distance falls to about 0.12 eV.", "The valence band comes within 0.02 eV of its top at the zone-boundary point k = (0.5, 0, 0) too.", "Holes, whose edge lies at the zone-boundary point k = (−0.5, 0.5, 0.5): 7.68 mₑ along a, 160 at 11° from [111] and 280 at 10° from [01−1], with a harmonic mean of 21.4. Their band comes within 0.02 eV of that edge at the zone-boundary point k = (0.5, 0, 0), where the gap counts as direct. Their density-of-states mass, with all bands and valleys, is 9.66 mₑ. At the edge's own wavevector, the next band lies 0.20 eV lower. Among the states within 0.1 eV of the edge, that vertical distance falls to about 0.01 eV."], "on_the_method": {"known_error": "We have no test on bands as narrow as its electrons' and holes', whose masses depend strongly on the functional, and whose real carriers often hop as small polarons."}}, "run_times": {"this_property": ["r²SCAN+rVV10 single point with band energies, 4 runs (77 atoms, 16 k-points): from 31 s (bands at 50 k-points) to 99 s (bands at 320 k-points) on 16 vCPUs (AMD EPYC), summing to 4.6 min.", "BoltzTraP2, band interpolation and Boltzmann transport (77 atoms, 15 bands, 309 irreducible k-points): 4 s on 4 vCPUs (Intel Xeon).", "Together these used 73 vCPU-minutes."]}}